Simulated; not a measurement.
{"series": "Core levels after adsorption of single atoms on Ir(111), with a quarter layer of O in fcc hollows (2×2)", "what_changes": "the element", "about": "These values are gathered from the members' own records, and the series may have further members that aren't given here. A pair of members is compared in the methods that have both. The methods disagree on it if two put it in opposite orders, each by more than any stated margin, and it's otherwise too close to tell if one is within that margin. Signs are counted likewise. A percentage is null where the mean size is within the margin. Agreement between methods doesn't show that they're right.", "quantities": [{"quantity": "shift from the substrate's own line, of a surface atom that the species has changed, in eV", "methods_and_checks": ["Plane-wave PAW DFT in VASP 6.6.1, as the difference of total energies with and without a core hole, corrected on a surface for the hole's periodic images. Each functional takes the same structure, which r²SCAN+rVV10 in our DFT code relaxed, mostly from a learned potential's proposal. Each element's binding energies are tied to one measured line, so the functionals' agreement on their size shows little, and it's their changes between members that test them. The runs have a frozen core, and on our test molecules r²SCAN's 2p shifts of Al, Si, P and S were on average 6 to 7% larger than all-electron PySCF's, by up to 0.6 eV, and some metals' were off by as large a share or more. A small shift whose initial- and final-state parts nearly cancel can be off by a larger one. A member with unlike atoms of an element gives the sort that its note names. Unless the quantity names an element, that atom can be of another element from one member to the next, as the one that binds comes first. Outside metals each face has its own zero, its vacuum level, so a change of binding energy between faces includes that of their potentials, and spectra wouldn't show it as it stands. Members can differ in their site and coverage, and their own records have the known errors."], "members": [{"member": "H", "note": "4f7/2 of surface Ir bonded to H and 9 Ir", "r²SCAN": -0.41, "RPBE": -0.4, "PBEsol": -0.42}, {"member": "N", "note": "4f7/2 of surface Ir bonded to 9 Ir, and to N of the species", "r²SCAN": -0.24, "RPBE": -0.24, "PBEsol": -0.23}, {"member": "O", "note": "4f7/2 of surface Ir bonded to 9 Ir, and to O of the species", "r²SCAN": -0.34, "RPBE": -0.32, "PBEsol": -0.31}, {"member": "F", "note": "4f7/2 of surface Ir bonded to 9 Ir, and to F of the species; its sort is unchecked against measurements", "r²SCAN": 0.0, "RPBE": 0.01, "PBEsol": 0.02}, {"member": "S", "note": "4f7/2 of surface Ir bonded to 9 Ir, and to S of the species", "r²SCAN": -0.37, "RPBE": -0.36, "PBEsol": -0.35}, {"member": "Cl", "note": "4f7/2 of surface Ir bonded to 9 Ir, and to Cl of the species", "r²SCAN": -0.24, "RPBE": -0.22, "PBEsol": -0.21}, {"member": "Br", "note": "4f7/2 of surface Ir bonded to 9 Ir, and to Br of the species", "r²SCAN": -0.31, "RPBE": -0.29, "PBEsol": -0.28}], "agreement": {"margin": 0.1, "all methods": {"on_each_member's_sign": {"agree": 6, "disagree": 0, "too_close_to_tell": 1}, "on_each_pair's_order": {"agree": 10, "disagree": 0, "too_close_to_tell": 11}}, "RPBE against r²SCAN": {"on_each_member's_sign": {"agree": 6, "disagree": 0, "too_close_to_tell": 1}, "on_each_pair's_order": {"agree": 10, "disagree": 0, "too_close_to_tell": 11}, "mean_difference": 0.0129, "mean_absolute_difference_as_percent_of_the_mean_size": 4.7, "mean_absolute_difference_in_changes_between_members_as_percent_of_their_mean_size": 5.7}, "PBEsol against r²SCAN": {"on_each_member's_sign": {"agree": 6, "disagree": 0, "too_close_to_tell": 1}, "on_each_pair's_order": {"agree": 10, "disagree": 0, "too_close_to_tell": 11}, "mean_difference": 0.0186, "mean_absolute_difference_as_percent_of_the_mean_size": 7.9, "mean_absolute_difference_in_changes_between_members_as_percent_of_their_mean_size": 10.7}}}]}